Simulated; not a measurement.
{"formula": "Sr2YAsO6", "space_group": "Fm-3m", "property": "band gap under pressure", "method": {"name": "r²SCAN, from cells of slightly less and more volume with the shape and atoms relaxed, at 0 K", "program": "dft", "known_error": "In our tests of r²SCAN on nine mostly stiff crystals without moments, the gap's dE/d ln V was on average 1.0 eV from the measured one and its dE/dP 7 meV per GPa, though a soft crystal's error per GPa can be many times that."}, "notes": ["The remaining notes are on the crystal's structure and ground state.", "The gap in r²SCAN is typically 20 to 30% too narrow, by our tests."], "caution": "Some of these results are doubtful; see the notes after them.", "structure": {"cell": {"a": 8.038}, "sites": [["Sr", "8c", 0.25, 0.25, 0.25], ["Y", "4a", 0, 0, 0], ["As", "4b", 0.5, 0.5, 0.5], ["O", "24e", 0.2719, 0, 0]], "relaxed_in": "r²SCAN", "starting_structure": "a guess, made by putting other elements into a known structure and scaling its cell"}, "values": {"gap_slope_with_pressure_meV_per_GPa": 63.2, "gap_slope_with_log_volume_eV": -10.1, "least_direct_gap_slope_with_log_volume_eV": null, "hydrostatic_bulk_modulus_GPa": 159}, "ground_state": {"method": "r²SCAN", "program": "dft", "energy_above_hull_meV_per_atom": 67, "band_gap_eV": 4.71, "magnetic_order": "none"}, "notes_on_the_results": {"notes": ["With 2% less and more volume (steps of 0.02 in ln V), and the shape and atoms relaxed, the pressure changes by +3.33 and −3.04 GPa, which is a bulk modulus of 159 GPa.", "The r²SCAN gap changes by +204 meV when squeezed and by −198 meV when stretched, so dE/d ln V is −10.06 eV and dE/dP is 63.2 meV per GPa.", "The least direct gap changes by +207 meV when squeezed and by −229 meV when stretched. Those make no single slope. The squeezed side alone gives a dE/d ln V of −10.33 eV and the stretched side −11.43, and neither counts as a result."]}, "run_times": {"this_property": ["r²SCAN relaxation in a fixed cell, 3 runs (10 atoms, 7×7×7 k-mesh): from 8 s (2 steps) to 13 s (3 steps) on 4 vCPUs (AMD EPYC), summing to 34 s.", "r²SCAN single point with band energies, 3 runs (10 atoms, 4×4×4 k-mesh): from 7 s (bands at 23 k-points) to 7 s (bands at 22 k-points) on 4 vCPUs (AMD EPYC), summing to 21 s.", "Together these used 3.7 vCPU-minutes."]}}